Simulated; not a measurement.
{"formula": "Y2MgF8", "space_group": "C2/m", "property": "effective masses", "method": {"name": "r²SCAN without spin–orbit coupling or phonons, as the bare bands' conductivity masses, averaged over each edge's carriers at 300 K", "program": "The DFT code and BoltzTraP2 26.3.1", "known_error": "We have no test on bands as narrow as its holes', whose masses depend strongly on the functional, and whose real carriers often hop as small polarons, while in our tests the electrons' masses of 12 semiconductors were 8% off HSE06's."}, "notes": ["A carrier's mass is the harmonic mean over directions.", "The distance to the next band is the least at one k-point, among the states within 0.1 eV of the edge.", "A density-of-states mass gives the effective density of states at 300 K, and can lie under the conductivity mass where a band isn't parabolic.", "Values are capped at 50 mₑ. A heavier mass is only rough, and the interpolation's noise can make it far too light.", "Coordinates of k are in the reciprocal axes of the conventional cell.", "The remaining notes are on the crystal's structure and ground state.", "The gap of a halide in r²SCAN is typically 25 to 35% too narrow, by our tests."], "caution": "The crystal's structure or ground state is in some doubt; see the notes after the results.", "structure": {"cell": {"a": 9.401, "b": 7.015, "c": 4.549, "beta": 108.85}, "sites": [["Y", "4i", 0.3238, 0, 0.6205], ["Mg", "2a", 0, 0, 0], ["F", "4i", 0.1328, 0, 0.7631], ["F", "4i", 0.4191, 0, 0.2003], ["F", "8j", 0.1432, 0.1909, 0.2663]], "relaxed_in": "r²SCAN", "starting_structure": "a calculated one from the Alexandria database"}, "values": {"electron_mass_mₑ": 0.83, "electron_masses_by_direction_mₑ": {"at 2° from c": 0.66, "at 2° from the normal to the bc plane": 0.8, "along b": 1.2}, "electron_density_of_states_mass_mₑ": 0.74, "effective_density_of_conduction_states_at_300_K_per_cm3": 1.6e+19, "conduction_bottom_at": "Γ", "distance_to_the_next_conduction_band_eV": 0.12, "hole_mass_mₑ": 8.9, "hole_masses_by_direction_mₑ": {"along c": 3.3, "normal to the bc plane": 43, "along b": "over 50"}, "hole_density_of_states_mass_mₑ": 19, "effective_density_of_valence_states_at_300_K_per_cm3": 2.1e+21, "valence_top_at": "near k = (0, 0.5, 0)", "distance_to_the_next_valence_band_eV": 0.11}, "ground_state": {"method": "r²SCAN", "program": "dft", "energy_above_hull_meV_per_atom": 41, "magnetic_order": "none"}, "notes_on_the_results": {"notes": ["Holes, whose edge lies at a point near k = (0, 0.5, 0): 3.32 mₑ along c, 42.9 normal to the bc plane and 84 along b, with a harmonic mean of 8.91. Their density-of-states mass, with all bands and valleys, is 19.3 mₑ. At the edge's own wavevector, the next band lies 0.24 eV lower. Among the states within 0.1 eV of the edge, that vertical distance falls to about 0.11 eV.", "The remaining notes are on the crystal's structure and ground state.", "Learned potentials relaxed some other structures of this formula and put them higher, and DFT didn't calculate them, so one may still be lower."]}, "run_times": {"this_property": ["r²SCAN single point with band energies, 2 runs (11 atoms, 75 k-points): 6 s (bands at 1 k-point) and 10 s (bands at 116 k-points) on 4 vCPUs (AMD EPYC).", "r²SCAN single point with band energies, 4 runs (11 atoms, 75 k-points): from 7 s (bands at 257 k-points) to 10 s (bands at 320 k-points) on 16 vCPUs (AMD EPYC), summing to 36 s.", "BoltzTraP2, band interpolation and Boltzmann transport (11 atoms, 6 bands, 631 irreducible k-points): 13 s on 4 vCPUs (AMD EPYC).", "Together these used 12 vCPU-minutes."]}}